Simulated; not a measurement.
{"formula": "In2GeSe", "space_group": "I-42d", "property": "point defect", "of": {"defect": "Se on Ge's site"}, "method": {"name": "HSE06 supercell at one k-point, with the atoms held where r²SCAN+rVV10 left them after a search in PBEsol, and corrected for its size", "program": "VASP 6.6.1, with our DFT code for the band gap and the permittivities, and pydefect 0.10.1 for the correction", "known_error": "This sort of defect wasn't checked systematically, but donors' levels deeper than 0.1 eV were 0.3 eV from measured ones on average, and anion vacancies' 0.5 eV."}, "notes": ["Charges from +2 to 0 were calculated, in a supercell of 48 atoms whose images lie 11.5 Å apart. There, at one mean-value k-point, away from Γ, VASP relaxed seven defect structures with PBEsol, and then, with r²SCAN+rVV10, the best at each charge that the defect held. A relaxation stops, often at its first step in the second functional, once it is predicted to gain under 4 meV more in the first or 8 meV in the second, and that gain is counted. One that runs out of steps may have up to 50 meV left. The size correction (after Kumagai and Oba) uses a static permittivity of 15.5 to 17.1 by axis, from our DFT code's perturbation theory with r²SCAN. That functional gives this crystal a direct gap of only 0.24 eV, so the permittivity is a rough one, from a coarse k-mesh that avoids the points of high symmetry.", "A shallow level's depth isn't the hybrid's own, since the model takes its mass and permittivity from the study in r²SCAN."], "caution": "Some of these results are doubtful; see the notes after them.", "structure": {"cell": {"a": 6.122, "c": 12.458}, "sites": [["In", "8d", 0.2283, 0.25, 0.125], ["Ge", "4a", 0, 0, 0], ["Se", "4b", 0, 0, 0.5]], "relaxed_in": "r²SCAN+rVV10", "starting_structure": "a calculated one from the Alexandria database"}, "values": {"host_band_gap_eV": 0.49, "stable_charges": [2, 1, 0], "further_charges_may_be_stable": true, "transition_levels": [{"charges": "+2/+1", "above_valence_band_eV": 0.48, "below_conduction_band_eV": 0.01, "kind": "shallow donor"}, {"charges": "+1/0", "above_valence_band_eV": 0.49, "below_conduction_band_eV": 0.0, "kind": "shallow donor"}]}, "ground_state": {"method": "r²SCAN+rVV10", "program": "our DFT code", "energy_above_hull_meV_per_atom": 15, "magnetic_order": "none"}, "notes_on_the_results": {"notes": ["VASP then ran HSE06 on two of the defect's structures and on the perfect cell, with the atoms held. Those are the states that were stable in r²SCAN or might become so, and the hybrid hasn't tested any other charge. The valence-band top is the perfect cell's highest level, moved by r²SCAN's step from its k-point to the true top, and the gap of 0.5 eV is HSE06's by our DFT code.", "As the Fermi level rises through the gap, the defect's charge goes from +2 to +1, then 0. (+2/+1) is shallow: no deeper state of its electron was found, and a hydrogen-like model with a calculated band mass of 0.053 free-electron masses binds it by roughly 0.011 eV. (+1/0) is shallow: no deeper state of its electron was found, and a hydrogen-like model with a calculated band mass of 0.053 free-electron masses binds it by under 0.01 eV. No negative state was found to be stable in the gap.", "Counting from the valence-band top, the study from r²SCAN+rVV10's energies, in the same gap, has (+2/+1) shallow, about 0.011 eV from the conduction-band bottom by a hydrogen-like model; (+1/0) shallow, under 0.01 eV from the conduction-band bottom by a hydrogen-like model.", "At a charge of +2, it has 4 In at 2.75 Å, where Ge had 4 In at 2.59 Å.", "No run was made at a negative charge, since the search stops where PBEsol shows no level of the defect's own for more electrons, so such a state isn't ruled out.", "With so narrow a gap in r²SCAN the bands are far from parabolic, so the band mass is rough, and so is a shallow level's depth. Only the nearest neighbours are listed, so longer bonds may be left out.", "The remaining notes are on the crystal's structure and ground state.", "In r²SCAN+rVV10, a gap as narrow as this crystal's is often half the real one, or less."]}, "run_times": {"this_property": ["Our DFT code, r²SCAN single point, 2 runs (8 atoms): 6 s (36 k-points) and 12 s (200 k-points) on 4 vCPUs (AMD EPYC).", "Our DFT code, r²SCAN single point with band energies, 4 runs (8 atoms): from 7 s (75 k-points, bands at 4 k-points) to 19 s (5×5×5 k-mesh, bands at 70 k-points) on 4 vCPUs, summing to 47 s.", "Our DFT code, HSE06 single point with band energies, 2 runs (8 atoms, 75 k-points): 56 s (bands at 1 k-point) and 68 s (bands at 3 k-points) on 16 vCPUs (AMD EPYC).", "Our DFT code, r²SCAN DFPT permittivity and Born charges with their ground state (8 atoms, 32 k-points): 7.5 min on 4 vCPUs (Intel Xeon 6975P-C).", "Our DFT code, r²SCAN DFPT Γ-point phonons with their ground state (8 atoms, 32 k-points): 12 min on 4 vCPUs (Intel Xeon 6975P-C).", "pydefect, finite-size charge corrections, 7 runs: 2 to 3 s each on 4 vCPUs, summing to 18 s.", "Its runs, timed or not, include those on the perfect crystal, and the semilocal search for the defect's structures."]}}